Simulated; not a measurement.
{"formula": "La2Zn4GaSi3", "space_group": "P-4m2", "property": "orbital make-up of the electronic states", "method": {"name": "r²SCAN, with Löwdin's projections of the states", "program": "our DFT code", "known_error": "In our tests on 61 crystals, our DFT code and VASP agreed within 0.05 eV on a centre and 1 point on a share nine times in ten, but another choice of orbitals often changes a share by 10 to 60% of itself, and typically moves a centre by 0.1 eV, or by 0.3 for an early metal's d and 0.7 for a metal's p."}, "notes": ["Our DFT code projects the states on free atoms' orbitals, made orthogonal by Löwdin's method, and our own script averages over energy, so counts and shares are approximate.", "A shell's centre is the mean energy of the middle 80% of its filled states, over all its element's atoms, and its marks are the means around their 10% and 90% points. Its count includes its share of the bonds, so a formally empty shell has one too.", "In our tests against measurement (in arXiv:1505.05245 and arXiv:2007.11150), r²SCAN put the d states of Zn and Cd 1.6 to 3.2 eV too high.", "Energies are from the Fermi level, and states are counted down to −12 eV, or −17 for La 5d, Zn 3d, Ga 4s, Ga 4p and Si 3p. A shell may have gaps between its marks, so its centre is a mean and needn't be a level. Weight in a distant band can pull a mark far out, and the centre too.", "Densities of states are of both spins, and are converged to about 5%, except beside narrow peaks and in dips. Those at the Fermi level are averaged over about 0.1 eV, so beside a steep edge they take in its tail.", "The rest of the states lies in shells that aren't named, such as most elements' outer s, or in no orbital, as between the atoms. Most metals' empty p shells aren't projected on, so their neighbours' counts and shares take in part of that weight.", "The d shell of La is wide enough to take in part of the neighbours' states, so its weight in the filled states and at the Fermi level can be too high.", "The f shell of La is empty in the free atom, so its count is mixed in from other states, and its weight in the filled states and at the Fermi level depends much on the projection."], "values": {"filled_shells": {"La 5d": {"electrons_per_atom": 2.4, "centre_eV": -3.32, "lower_mark_eV": -8.4, "upper_mark_eV": -0.9}, "La 4f": {"electrons_per_atom": 0.2, "centre_eV": -1.87, "lower_mark_eV": -5.6, "upper_mark_eV": -0.2}, "Zn 3d": {"electrons_per_atom": 9.9, "centre_eV": -8.22, "lower_mark_eV": -8.6, "upper_mark_eV": -7.8}, "Ga 4s": {"electrons_per_atom": 1.4, "centre_eV": -6.66, "lower_mark_eV": -10.1, "upper_mark_eV": -2.2}, "Ga 4p": {"electrons_per_atom": 2.5, "centre_eV": -3.54, "lower_mark_eV": -8.8, "upper_mark_eV": -0.9}, "Si 3p": {"electrons_per_atom": 3.5, "centre_eV": -3.47, "lower_mark_eV": -7.1, "upper_mark_eV": -1.3}}, "states_at_the_fermi_level_per_eV_per_atom": 0.21, "mean_states_per_eV_per_atom_in_ranges_from_the_fermi_level": {"−1.5 to 0 eV": 0.24, "−0.3 to 0 eV": 0.25, "0 to 0.3 eV": 0.27, "0 to 1.5 eV": 0.62}, "shares_at_the_fermi_level_percent": {"La 5d": 35, "Si 3p": 18, "Ga 4p": 12, "La 4f": 9, "Ga 4s": 2, "Zn 3d": 1, "the rest": 23}, "states_at_the_fermi_level_per_eV_per_atom_of_its_element": {"La 5d": 0.36, "La 4f": 0.093, "Zn 3d": 0.008, "Ga 4s": 0.044, "Ga 4p": 0.24, "Si 3p": 0.12}}, "structure": {"cell": {"a": 4.303, "c": 10.185}, "sites": [["La", "2g", 0, 0.5, 0.252], ["Zn", "1a", 0, 0, 0], ["Zn", "1b", 0.5, 0.5, 0], ["Zn", "2g", 0, 0.5, 0.63], ["Ga", "1c", 0.5, 0.5, 0.5], ["Si", "1d", 0, 0, 0.5], ["Si", "2g", 0, 0.5, 0.8673]], "relaxed_in": "r²SCAN", "starting_structure": "a calculated one from the Alexandria database"}, "ground_state": {"method": "r²SCAN", "program": "our DFT code", "energy_above_hull_meV_per_atom": 25, "magnetic_order": "none"}, "notes_on_the_results": {"notes": ["Within 1.5 eV of the Fermi level the density of states, per eV and atom and averaged over about 0.1 eV, is highest (1.20) at the upper end of that range. Within 1.5 eV of the Fermi level it is lowest (0.074) at −0.50 eV."]}, "run_times": {"this_property": ["Our DFT code, r²SCAN single point with density of states (10 atoms, 256 k-points, 1,575-point k-mesh for the density of states): 24 s on 16 vCPUs (AMD EPYC)."]}}